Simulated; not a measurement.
{"formula": "K2CdSbH", "space_group": "P2_1/m", "property": "orbital make-up of the electronic states", "method": {"name": "r²SCAN+rVV10, with Löwdin's projections of the states", "program": "our DFT code", "known_error": "In our tests on 61 crystals, our DFT code and VASP agreed within 0.05 eV on a centre and 1 point on a share nine times in ten, but another choice of orbitals often changes a share by 10 to 60% of itself, and typically moves a centre by 0.1 eV, or by 0.3 for an early metal's d and 0.7 for a metal's p."}, "notes": ["Our DFT code projects the states on free atoms' orbitals, made orthogonal by Löwdin's method, and our own script averages over energy, so counts and shares are approximate.", "A shell's centre is the mean energy of the middle 80% of its filled states, over all its element's atoms, and its marks are the means around their 10% and 90% points. Its count includes its share of the bonds, so a formally empty shell has one too.", "In our tests against measurement (in arXiv:1505.05245 and arXiv:2007.11150), r²SCAN put the d states of Zn and Cd 1.6 to 3.2 eV too high.", "Energies are from the valence-band top, and states are counted down to −12 eV, or −17 for K 3p, Cd 4d, Sb 5s and Sb 5p. A shell may have gaps between its marks, so its centre is a mean and needn't be a level. Weight in a distant band can pull a mark far out, and the centre too.", "The shares of the highest filled and the lowest empty state are means over any states that are degenerate with them. Those within 0.3 eV can differ, since a flatter band nearby can outweigh that state.", "These states are calculated without spin–orbit coupling, which would split Sb 5p.", "The remaining notes are on the crystal's structure and ground state.", "The gap in r²SCAN+rVV10 is typically 20 to 30% too narrow, by our tests."], "caution": "Some of these results are doubtful; see the notes after them.", "values": {"filled_shells": {"K 3p": {"electrons_per_atom": 6.0, "centre_eV": -14.74, "lower_mark_eV": -14.8, "upper_mark_eV": -14.7}, "Cd 4d": {"electrons_per_atom": 10.0, "centre_eV": -8.6, "lower_mark_eV": -9.0, "upper_mark_eV": -8.2}, "Sb 5s": {"electrons_per_atom": 1.8, "centre_eV": -8.34, "lower_mark_eV": -9.3, "upper_mark_eV": -5.9}, "Sb 5p": {"electrons_per_atom": 4.7, "centre_eV": -1.22, "lower_mark_eV": -3.2, "upper_mark_eV": -0.3}, "H 1s": {"electrons_per_atom": 1.6, "centre_eV": -3.32, "lower_mark_eV": -5.3, "upper_mark_eV": -1.1}}, "shares_within_0.3_eV_of_the_valence_band_top_percent": {"Sb 5p": 86, "Cd 4d": 2, "H 1s": 2, "the rest": 10}, "shares_within_0.3_eV_of_the_conduction_band_bottom_percent": {"Sb 5p": 13, "Sb 5s": 8, "H 1s": 1, "the rest": 78}, "shares_of_the_highest_filled_state_percent": {"Sb 5p": 92, "Cd 4d": 2, "the rest": 6}, "shares_of_the_lowest_empty_state_percent": {"Sb 5p": 11, "Sb 5s": 10, "H 1s": 1, "the rest": 79}}, "structure": {"cell": {"a": 7.424, "b": 4.794, "c": 8.306, "beta": 107.92}, "sites": [["K", "2e", 0.1242, 0.25, 0.3682], ["K", "2e", 0.2511, 0.25, 0.9509], ["Cd", "2e", 0.5795, 0.25, 0.6773], ["Sb", "2e", 0.6364, 0.25, 0.3273], ["H", "2e", 0.8307, 0.25, 0.8356]], "relaxed_in": "r²SCAN+rVV10", "starting_structure": "a calculated one from the Alexandria database"}, "ground_state": {"method": "r²SCAN+rVV10", "program": "our DFT code", "energy_above_hull_meV_per_atom": 2, "magnetic_order": "none"}, "notes_on_the_results": {"notes": ["The highest energy at which K 3p holds most of the states is −14.62 eV, and the next band begins 5.25 eV above that.", "The rest of the states lies in shells that aren't named, such as most elements' outer s, or in no orbital, as between the atoms. At the conduction-band bottom it is so large that the named shells are a poor description. Most metals' empty p shells aren't projected on, so their neighbours' counts and shares take in part of that weight."]}, "run_times": {"this_property": ["Our DFT code, r²SCAN+rVV10 single point with density of states (10 atoms, 96 k-points, 672-point k-mesh for the density of states): 56 s on 16 vCPUs (Intel Xeon)."]}}